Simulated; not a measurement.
{"step": "COOH* → CO* + OH*", "face": "θ-CuAl₂(001)", "about": "Part of a network of reactions for the thermal atomic layer deposition of CuAl2 on itself. The slab was cut from the crystal at rev-vdW-DF2's lattice (a = 6.044, c = 4.870 Å), and is 7.1 Å thick, with its lowest 55% of atoms held and Al outermost. In rev-vdW-DF2 it had the lowest surface energy of 29 endings of 9 low-index faces that aren't polar, each in its smallest cell, at chemical potentials midway between those of the film's equilibria with its two neighbouring solids. In rev-vdW-DF2's tests of this slab with Cl, CO and an adatom, a finer k-mesh than the energies' moved an energy of adsorption by up to 0.07 eV (5.8%), a wider cell (where the site was the same) by 0.02 eV (1.8%), and more held layers by 0.10 eV (8.0%), where the percentages are of those energies' mean size. The film is taken to be this form of the crystal, though it may grow in another, or be amorphous.", "method": "Plane-wave PAW DFT in our DFT code. rev-vdW-DF2 made the structures and vibrations, from starts that learned potentials proposed, and r²SCAN+rVV10, optB88-vdW and RPBE are single points on those structures. optB88-vdW is close kin to rev-vdW-DF2, so their agreement shows little, and RPBE has no dispersion, so it binds large fragments too weakly. A star marks what is adsorbed. Each fragment is alone in its cell on a clean face, where a film that grows is crowded and rough. Energies are electronic, with no zero-point energy unless they say so. The slab is Al64Cu24, with its lowest 48 atoms held, in a cell of 1.46 nm² by 22.5 Å, with a dipole correction. Its k-mesh is 3×3 for structures and 3×3 for energies, which are extrapolated from a Gaussian smearing of 0.2 eV. Each energy had a search for lower electronic states. rev-vdW-DF2's also tested for a magnet, and the other methods have spin only where it found one. Wavenumbers are with the slab held still, so by the reduced mass the stretch of a bond to one of its atoms is too low, by up to about half where that atom is much the lighter. Reactants and products are each at their lowest found, and apart, from runs that aren't among those timed here. Atoms count as bonded within 1.22 times the sum of their covalent radii plus 0.1 Å, and hollows of different stacking aren't told apart.", "search": "The learned potential PET-MAD began 18 scans and 40 guesses with the bonds half made, and refined the lowest, which it also tried at 24 other places. Another learned potential climbed from 32 copies of the lowest tops. DFT tried 4 of the lowest paths, and a lower one may exist. Moves between sites and conformers are taken to be faster than the step. One calculator jumped between all these structures, which is the likely cause of any warning on its trajectory's energy.", "known_errors": ["Against 15 barriers of small molecules on Ru, Rh, Ir and NiAl, derived from measurements (three are those of functionals that match molecular beams, one of them RPBE), the mean absolute error was 0.41 eV (46% of the mean size) in rev-vdW-DF2, 0.50 (55%) in r²SCAN+rVV10, 0.35 (39%) in optB88-vdW and 0.16 (18%) in RPBE. On average rev-vdW-DF2 put the 7 from the gas 0.56 eV (77%) too low, the 5 splittings on the surface 0.29 eV (31%) too low and the 3 recombinations 0.28 eV (22%) too high. In rev-vdW-DF2, 29 differences between them of over 0.2 eV (0.87 on average) were 58% off, and 86% had the right sign. So rev-vdW-DF2 missed our pass mark (0.2 eV and 25%, with differences under 50% off and 85% right in sign). RPBE met it. Trends between faces are barely tested. No measured case had a halogen, a precursor or a large ligand, or was on Mo or a silicide.", "A random 162 steps were searched again on PET-MAD alone, about three times as hard and from another seed. In rev-vdW-DF2 its top was over 0.1 eV lower (about 14% of a typical barrier) in 24, and that much higher in 11. Only 10 of the lower ones were converged saddles that lead to the products, and those were at most 0.5 eV lower.", "As a test of the program alone, VASP made r²SCAN+rVV10 single points on the same structures for 1099 steps of smaller fragments without spin. Its barriers differed from our DFT code's by a mean 0.004 eV (0.6% of their mean size), and by at most 0.03."], "outcome": "The top is a saddle that was converged on DFT's forces, with a negative curvature along its mode. DFT relaxations from its two sides gave the structures before and after it. Those could stop at 0.05 eV/Å, so either may be a shelf and no true minimum.", "top_above_the_reactants_eV": {"rev-vdW-DF2": 0.45, "r²SCAN+rVV10": 0.55, "optB88-vdW": 0.35, "RPBE": 0.66, "range": "0.31 eV, 62% of their mean size (0.20 eV without RPBE)"}, "reaction_energy_eV": {"rev-vdW-DF2": -0.69, "r²SCAN+rVV10": -0.81, "optB88-vdW": -0.79, "RPBE": -0.39, "range": "0.42 eV, 63% of their mean size (0.12 eV without RPBE)", "signs": "agree"}, "rates": {"about": "By transition-state theory, at kT/h over the highest in free energy of the top and the two sides, with no tunnelling, diffusion or count of equivalent paths. Where two fragments meet, a constant is per site, and is to be multiplied by both coverages. The adsorbate's atoms vibrate harmonically on a rigid slab, with imaginary modes and those under 50 cm⁻¹ raised to that, which understates the entropy of what is loosely bound.", "°C": [200, 300, 400], "forward": {"rev-vdW-DF2_zero_point_change_to_the_top_eV": -0.08, "rev-vdW-DF2_prefactor_over_the_top_at_300_°C_per_s": "1.8e+12", "log10_rate_constant_per_s": {"rev-vdW-DF2": [8.3, 9.0, 9.5], "r²SCAN+rVV10": [7.2, 8.1, 8.8], "optB88-vdW": [9.3, 9.9, 10.3], "RPBE": [6.0, 7.2, 8.0], "range": [3.3, 2.7, 2.3], "range_without_RPBE": [2.1, 1.8, 1.5]}}, "backward": {"rev-vdW-DF2_zero_point_change_to_the_top_eV": 0.01, "rev-vdW-DF2_prefactor_over_the_top_at_300_°C_per_s": "7.1e+12", "log10_rate_constant_per_s": {"rev-vdW-DF2": [0.5, 2.7, 4.2], "r²SCAN+rVV10": [-1.7, 0.8, 2.6], "optB88-vdW": [0.6, 2.7, 4.3], "RPBE": [1.6, 3.6, 5.0], "range": [3.3, 2.8, 2.4], "range_without_RPBE": [2.3, 1.9, 1.7]}}}, "in_rev-vdW-DF2": {"apart": {"COOH*": "O to 1 Al; C to 1 Al", "CO*": "C to 3 Al and 1 Cu; O to 2 Al", "OH*": "O to 2 Al"}, "along_the_path": {"before": {"eV_against_the_top_on_the_structures_mesh": -0.42, "parting_C2–O3_Å": 1.39, "bonded": "O to 1 Al; C to 2 Al"}, "top": {"eV_against_the_top_on_the_structures_mesh": 0.0, "parting_C2–O3_Å": 1.74, "bonded": "O to 1 Al (×2); C to 3 Al"}, "after": {"eV_against_the_top_on_the_structures_mesh": -0.7, "parting_C2–O3_Å": 3.02, "bonded": "O to 1 Al (×2); C to 3 Al"}}, "at_the_top": {"bonds_to_the_slab_Å": {"O1–Al(s)": [1.89], "C2–Al(s)": [2.0, 2.04, 2.53], "O3–Al(s)": [1.98]}, "own_bonds_Å": {"O1–C2": 1.35, "C2–O3": 1.74, "O3–H4": 0.98}, "bader_charge_e": -2.26, "bader_charges_e": {"O1": -1.29, "C2": -0.36, "O3": -1.16, "H4": 0.55}, "work_function_eV": {"clean": 4.06, "with_it": 4.07}, "largest_move_of_a_slab_atom_Å": 0.59, "wavenumbers_cm-1": "205i 178 217 259 317 361 492 574 606 905 1049 3578", "structure_Å": "O1 0.00 0.00 1.85; C2 0.91 -0.69 1.13; O3 1.84 -1.93 1.95; H4 2.39 -1.50 2.63; Al(s) -0.94 0.91 0.48; Al(s) -0.03 -1.91 -0.21; Al(s) 2.25 0.35 0.08; Al(s) 2.75 -2.78 0.42"}}, "run_times": ["a search for a fragment's poses with the learned potential PET-MAD (92 atoms): 226 s on 16 vCPUs (AMD EPYC).", "a search for a step's saddles with the learned potential PET-MAD (92 atoms): 988 s on 16 vCPUs (AMD EPYC).", "rev-vdW-DF2 search for a saddle and its ends in our DFT code, with the learned potential PET-MAD choosing the steps, 2 runs (92 atoms): 645 to 957 s each on 16 vCPUs (AMD EPYC).", "rev-vdW-DF2 relaxation of a slab in our DFT code (88 atoms): 45 s on 16 vCPUs (AMD EPYC).", "rev-vdW-DF2 single point on a slab in our DFT code, with a search for lower electronic states, 3 runs (88 to 92 atoms): 23 to 221 s each on 16 vCPUs (AMD EPYC).", "r²SCAN+rVV10 single point on a slab in our DFT code, with a search for lower electronic states, 2 runs (88 to 92 atoms): 96 to 145 s each on 16 vCPUs (AMD EPYC).", "optB88-vdW single point on a slab in our DFT code, with a search for lower electronic states, 2 runs (88 to 92 atoms): 29 to 48 s each on 16 vCPUs (AMD EPYC).", "RPBE single point on a slab in our DFT code, with a search for lower electronic states, 2 runs (88 to 92 atoms): 24 to 28 s each on 16 vCPUs (AMD EPYC).", "searches for saddles and their ends with a learned potential, and not DFT (92 atoms): 32 s on one shared H100.", "rev-vdW-DF2 force constants of an adsorbate by finite differences in our DFT code (92 atoms): 602 s on 16 vCPUs (AMD EPYC)."]}